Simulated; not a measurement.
{"formula": "Sr2Ni4GaGe3", "space_group": "P-4m2", "property": "Bader charges", "method": {"name": "r²SCAN, with Bader's analysis of the density", "program": "our DFT code", "known_error": "In our tests on over 100 crystals, our DFT code's and VASP's mean charges of an element differed by 0.01 e in the median, and by about 0.3 e at most, in perchlorates, where our DFT code's match a calculation with all the electrons."}, "notes": ["Sites are numbered by element in the order of the structure's list, and are given only where an element's atoms differ by 0.05 e or more.", "A Bader charge is not an oxidation state: in a salt it's usually smaller, and in an alloy it also counts how the atoms share the space.", "Our own script averages the atoms' charges, and gives any maximum of the density on a bond between two like atoms of a non-metal or metalloid to those atoms.", "Electrons between the atoms, as in an electride, count as an atom's unless the density has a maximum there."], "values": {"mean_charges_e": {"Sr": 1.36, "Ni": -0.41, "Ga": 0.06, "Ge": -0.38}, "charges_of_unlike_sites_e": {"Ni1": -0.28, "Ni2": -0.28, "Ni3": -0.53, "Ge1": -0.33, "Ge2": -0.41}, "mean_basin_volumes_Å3": {"Sr": 17.1, "Ni": 15.8, "Ga": 16.7, "Ge": 19.6}}, "structure": {"cell": {"a": 4.19, "c": 9.841}, "sites": [["Sr", "2g", 0, 0.5, 0.2477], ["Ni", "1a", 0, 0, 0], ["Ni", "1b", 0.5, 0.5, 0], ["Ni", "2g", 0, 0.5, 0.6269], ["Ga", "1c", 0.5, 0.5, 0.5], ["Ge", "1d", 0, 0, 0.5], ["Ge", "2g", 0, 0.5, 0.8809]], "relaxed_in": "r²SCAN", "starting_structure": "a calculated one from the Alexandria database"}, "ground_state": {"method": "r²SCAN", "program": "our DFT code", "energy_above_hull_meV_per_atom": 38, "magnetic_order": "none"}, "run_times": {"this_property": ["Our DFT code, r²SCAN single point with Bader charges (10 atoms, 576 k-points): 57 s on 4 vCPUs (AMD EPYC)."]}}